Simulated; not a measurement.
{"formula": "VRu2Ir", "space_group": "P1", "property": "optical response and colour of a metal", "method": {"name": "r²SCAN", "program": "dft", "known_error": "In our tests on 21 metals, its reflectance near 633 nm missed the measured one by 4 percentage points in the median, but by 19 to 28 in copper, TiN and AuAl₂, and in an earlier test by 38 in VN."}, "notes": ["The spectrum is that of independent particles, without local fields or spin–orbit coupling. The free electrons' damping isn't calculated, but taken as 0.1 eV. The transitions between bands are smeared by 0.1 eV, and their lifetimes, which would smooth peaks and dips, are left out.", "A reflectance is a flat surface's at normal incidence, and the colour is that of its mirror reflection in daylight. They and ε are means over polarisations. The film is free-standing and has that mean ε, and the sunlight is AM1.5G. The sphere is far smaller than the wavelength, and a value for a range is a mean over photon energy.", "The lowest plasmon is taken as the first energy at which ε₁ rises through zero with an ε₂ under 2, or under 5 if that zero is sharp. The strongest peak of energy loss can lie far higher. Over 8 eV ε₁ often grazes zero, so the plasmon can be many eV wide, and another zero could have counted. Its energy hasn't been tested against measurement."], "structure": {"cell": {"a": 5.068, "b": 5.083, "c": 5.385, "alpha": 106, "beta": 105.36, "gamma": 115.17}, "sites": [["V", "1a", 0, 0, 0], ["V", "1a", 0.4426, 0.9154, 0.3565], ["Ru", "1a", 0.0077, 0.9926, 0.4957], ["Ru", "1a", 0.4317, 0.922, 0.8523], ["Ru", "1a", 0.5052, 0.49, 0.4951], ["Ru", "1a", 0.9278, 0.4142, 0.3383], ["Ir", "1a", 0.5104, 0.5002, 0.0086], ["Ir", "1a", 0.9324, 0.4233, 0.8493]], "relaxed_in": "r²SCAN", "starting_structure": "a calculated one from the Open Quantum Materials Database"}, "values": {"unscreened_plasma_energy_of_free_electrons_eV": 4.32, "least_unscreened_plasma_energy_over_polarisations_eV": 3.89, "polarisation_of_plasmon_and_onset": "in the direction in which the crystal conducts best", "lowest_plasmon_eV": 10.9, "interband_onset_eV": null, "reflectance_percent": {"450 nm": 70, "550 nm": 68, "633 nm": 66, "650 nm": 66}, "permittivity_at_633_nm": {"ε1": 6.0, "ε2": 49}, "interband_ε2": {"0.5 eV": 102, "0.75 eV": 84, "1 eV": 74, "1.25 eV": 58, "1.5 eV": 50, "2 eV": 49, "3 eV": 34, "5 eV": 10}, "colour_CIELAB": {"L*": 86, "a*": -1, "b*": -2, "C*": 2}, "sunlight_absorbed_by_an_opaque_piece_percent": 31, "daylight_through_a_10_nm_film_percent": 7, "width_of_hyperbolic_range_eV": 0.0, "absorption_of_a_small_sphere_in_water_um2_per_um3": {"400 to 700 nm": 5.8, "700 to 1350 nm": 2.5}, "mean_interband_ε2_from_800_to_2500_nm": 71}, "ground_state": {"method": "r²SCAN", "program": "dft", "energy_above_hull_meV_per_atom": 6, "magnetic_order": "none"}, "notes_on_the_results": {"notes": ["The free electrons' plasma energy is 4.32 eV (4.7 perpendicular to the ab plane, 4.3 at 50° from a and 3.9 at 25° from b). The plasmon is given for light polarised in the direction in which the crystal conducts best. That polarisation's ε₁ first rises through zero at 0.83 eV, but with an ε₂ of 66 that is too damped to count as a plasmon. The lowest zero that is sharp, or has little loss, is the plasmon at 10.90 eV.", "For light polarised in the direction in which the crystal conducts best, the ε₂ of the transitions between bands is already over 1 at 0.3 eV, the lowest energy that is looked at, so no onset is given. A clear window, in which it stays under 1 just above the plasmon, is looked for only where the plasmon lies under 5 eV.", "At 633 nm, by axis, ε is −5.7 + 49i at 33° from b, 9.6 + 49i at 30° from c and 14 + 50i at 57° from a. Depending on the polarisation, the reflectance runs from 64 to 69%, a contrast of 5 points.", "The absorption of a small sphere of it in water has no strong, clear peak between 0.5 and 5 eV, but rises to 35 μm² per μm³ by 5 eV. The sphere's plasmon needs ε₁ near −3.5 and a small ε₂.", "From 0.58 eV to 2.35 eV, ε₁ is negative for one polarisation and positive for another. But to count as hyperbolic it has to be larger in size than ε₂ in both, and no such range is 0.05 eV wide. Within that stretch it comes nearest at 0.72 eV, where ε is −12 + 76i at 34° from c and 14 + 81i at 35° from a."]}, "run_times": {"this_property": ["r²SCAN single point with independent-particle optics (8 atoms, 576 k-points, 138 bands, k·p interpolation between the k-points): 1.7 min on 16 vCPUs (AMD EPYC)."]}}